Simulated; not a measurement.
{"formula": "LiBa4Ga5Se12", "space_group": "P-42_1c", "property": "relaxed structure and ground state", "method": {"name": "LAK", "program": "VASP 6.6.1", "in_general": "The crystal is relaxed with density functional theory in VASP, a plane-wave PAW code, using LAK, a meta-GGA functional, with spin. DFT starts from a learned potential's guess (PET-MAD or PET-OMat) where that lies near the starting structure, and from the starting structure too where the guess goes far. A few collinear magnetic orders are tried wherever a moment survives, and the relaxation keeps the starting symmetry unless such an order lowers it. All this is at 0 K, for perfectly ordered crystals, without zero-point energy, spin–orbit coupling, a Hubbard U or long-range dispersion forces. VASP gives the energies, forces and stresses, and our own optimiser moves the atoms and the cell, with the stress corrected for the finite cutoff."}, "values": {"volume_Å3_per_atom": 29.17, "density_g_per_cm3": 4.79, "formation_energy_eV_per_atom": -1.416, "band_gap_eV": 2.58, "least_direct_gap_eV": 2.58, "magnetic_order": "none"}, "structure": {"cell": {"a": 13.899, "c": 6.645}, "sites": [["Li", "2a", 0, 0, 0], ["Ba", "8e", 0.0225, 0.3067, 0.0521], ["Ga", "2b", 0, 0, 0.5], ["Ga", "8e", 0.1423, 0.756, 0.5526], ["Se", "8e", 0.0148, 0.6423, 0.5519], ["Se", "8e", 0.0951, 0.9037, 0.7321], ["Se", "8e", 0.1965, 0.791, 0.2102]], "relaxed_in": "LAK", "starting_structure": "a measured one from the Crystallography Open Database", "before_relaxation": {"space_group": "P-42_1c", "cell": {"a": 13.591, "c": 6.515}, "sites": [["Li", "2a", 0, 0, 0], ["Ba", "8e", 0.0224, 0.2997, 0.0478], ["Ga", "2b", 0, 0, 0.5], ["Ga", "8e", 0.1416, 0.7566, 0.553], ["Se", "8e", 0.0123, 0.6405, 0.5455], ["Se", "8e", 0.0896, 0.9, 0.7392], ["Se", "8e", 0.196, 0.7919, 0.2097]]}}, "measured": ["Measured at 93 K: a = 13.591 Å and c = 6.515 Å (Yin et al., Dalton Transactions, 2012; COD 7018053). The relaxed volume is 6.7% larger. In the measured cell, the relaxed fractional coordinates put every atom within 0.11 Å of its measured place."], "notes_on_the_results": {"notes": ["Relaxed LiBa₄Ga₅Se₁₂: space group P-42_1c, 44 atoms in the primitive cell, 29.17 Å³ per atom, 4.79 g/cm³", "Neighbours: Li has 4 Se at 2.59 Å [LiSe₄ tetrahedron, angles 93 to 118°]. Ba has 9 Se (7 at 3.34 to 3.49 and 2 at 3.97 to 4.22 Å) and 3 Ga (1 at 3.93 and 2 at 4.13 Å) [1 more Se at 4.91 Å]. Ga1 and Ga2 have 4 Se at 2.37 to 2.46 Å [GaSe₄ tetrahedron, angles 101 to 114°]. Se1 has 1 Ga at 2.37 Å and 4 Ba (1 at 3.34, 1 at 3.37 and 2 at 3.44 Å). Se2 has 2 Ga at 2.43 and 2.46 Å, 1 Li at 2.59 Å and 2 Ba at 3.43 and 3.97 Å. Se3 has 2 Ga at 2.45 and 2.46 Å (109° apart) and 3 Ba (1 at 3.48, 1 at 3.49 and 1 at 4.22 Å). The shortest Li–Ga distance is 3.32 Å and Ga–Ga 3.94 Å.", "Formation energy: −1.416 eV per atom, from bcc Li (space group Im-3m), bcc Ba (space group Im-3m), α-Ga (space group Cmce) and trigonal Se (space group P3_121).", "Magnetism: no moments survive from a start with parallel spins.", "Band gap (LAK): 2.58 eV, direct, at Γ."]}, "run_times": {"this_calculation": ["The learned potential PET-MAD, first guess at the structure, which DFT may not use (44 atoms): 14 s on 4 vCPUs (Intel Xeon).", "VASP, LAK single point, 2 runs (44 atoms): 18 min (24 k-points) and 22 min (4 k-points, spin-polarised, light settings) on 16 vCPUs (AMD EPYC).", "The learned potential PET-OMat, finite-difference Hessian to precondition DFT's relaxation (44 atoms): 13 s on 4 vCPUs (AMD EPYC).", "VASP, LAK relaxation (44 atoms, 4 k-points, 7 steps): 58 min on 16 vCPUs (AMD EPYC).", "VASP, LAK single point with band energies (44 atoms, 8 k-points, bands at 52 k-points): 54 min on 16 vCPUs (AMD EPYC).", "Together these used 41 vCPU-hours."]}}